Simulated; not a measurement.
{"formula": "Cs5Nb2S4Cl9", "space_group": "Immm", "property": "point defect", "of": {"defect": "S vacancy"}, "method": {"name": "HSE06 supercell at one k-point, with the atoms held where r²SCAN+rVV10 left them after a search in PBEsol, and corrected for its size", "program": "VASP 6.6.1, with our DFT code for the band gap and the permittivities, and pydefect 0.10.1 for the correction", "known_error": "Seven anion vacancies' levels were 0.5 eV from measured ones on average."}, "notes": ["Charges from +2 to −2 were calculated, in a supercell of 60 atoms whose images lie 10.3 Å apart. There, at one mean-value k-point, away from Γ, VASP relaxed eight defect structures with PBEsol, and then, with r²SCAN+rVV10, the best at each charge that the defect held. A relaxation stops, often at its first step in the second functional, once it is predicted to gain under 4 meV more in the first or 8 meV in the second, and that gain is counted. One that runs out of steps may have up to 50 meV left. The size correction (after Kumagai and Oba) uses a static permittivity of 5.6 to 6.2 by axis.", "Only the nearest neighbours are listed, so longer bonds may be left out.", "The remaining notes are on the crystal's structure and ground state.", "The gap in r²SCAN+rVV10 is typically 20 to 30% too narrow, by our tests."], "caution": "Some of these results are doubtful; see the notes after them.", "values": {"host_band_gap_eV": 2.69, "stable_charges": null, "transition_levels": [{"charges": "0/-1", "above_valence_band_eV": 2.32, "below_conduction_band_eV": 0.37}]}, "structure": {"cell": {"a": 7.167, "b": 10.336, "c": 16.25}, "sites": [["Cs", "2a", 0, 0, 0], ["Cs", "8l", 0, 0.2798, 0.3369], ["Nb", "4j", 0.5, 0, 0.4106], ["S", "8n", 0.2475, 0.4029, 0], ["Cl", "2b", 0, 0.5, 0.5], ["Cl", "8l", 0, 0.254, 0.1295], ["Cl", "8m", 0.2596, 0, 0.2962]], "relaxed_in": "r²SCAN+rVV10", "starting_structure": "a calculated one from the Materials Project"}, "ground_state": {"method": "r²SCAN+rVV10", "program": "our DFT code", "energy_above_hull_meV_per_atom": 0, "magnetic_order": "none"}, "notes_on_the_results": {"notes": ["VASP then ran HSE06 on two of the defect's structures and on the perfect cell, with the atoms held. Those are the states that were stable in r²SCAN or might become so, and the hybrid hasn't tested any other charge. The valence-band top is the perfect cell's highest level, moved by r²SCAN's step from its k-point to the true top, and the gap of 2.7 eV is HSE06's by our DFT code.", "The study in r²SCAN has these doubts. A separate search, for the crystal's doping limits, found this defect lower, with a formation energy at the valence-band top of 10.22 eV at a charge of −4. So which charges are stable isn't settled, nor is any level or energy that this undercuts. The hybrid ran only on its structures, so a level beside a charge of −4 isn't settled here either.", "As the Fermi level rises through the gap, the defect's charge seems to go from 0 to −1. (0/−1) lies 2.32 eV above the valence-band top and 0.37 eV below the conduction-band bottom. No positive state was found to be stable in the gap.", "Counting from the valence-band top, the study from r²SCAN+rVV10's energies, in the same gap, has (0/−1) at 2.19 eV.", "At a charge of 0, its nearest S (at first 2.01 Å away) moves about 0.8 Å inwards. At a charge of −1, with one unpaired electron and 78% of the atoms' spin on one Nb, one S atom nearby moves 1.0 Å, to lie between two empty sites, and then has 2 Nb at 2.42 Å.", "At a charge of −1, HSE06 leaves a force of 0.8 eV/Å, net of any in the perfect cell, on an atom, so that state might gain up to some tenths of an eV by relaxing.", "In the study in r²SCAN, the last electron at a charge of −1 is bound hardly more deeply, if at all, than one that traps itself in the perfect crystal, which gains 0.69 eV with its self-interaction avoided. So it may belong or pass to the host, and that charge may not be stable. HSE06 often makes so wide a gap too narrow, by a few tenths of an eV or, in the widest, by over 2 eV, so levels may lie further from one edge or both than is given, and one just inside the true gap may be missed."]}, "run_times": {"this_property": ["Our DFT code, r²SCAN single point, 2 runs (20 atoms): 14 s (24 k-points) and 35 s (72 k-points) on 4 vCPUs (AMD EPYC).", "Our DFT code, r²SCAN single point with band energies, 2 runs (20 atoms, 24 k-points): 12 s (bands at 24 k-points) and 25 s (bands at 35 k-points) on 16 vCPUs (AMD EPYC).", "Our DFT code, HSE06 single point (20 atoms, 32 k-points): 1.7 min on 32 vCPUs (Intel Xeon).", "Our DFT code, r²SCAN single point with band energies (20 atoms, 45 k-points, bands at 4 k-points): 16 s on 4 vCPUs (AMD EPYC).", "Our DFT code, r²SCAN DFPT Γ-point phonons, permittivity and Born charges with their ground state (20 atoms, 24 k-points, further k-points of its own for the field's response): 68 s on 16 vCPUs (AMD EPYC).", "pydefect, finite-size charge corrections, 10 runs: 2 s each on 4 vCPUs (AMD EPYC), summing to 20 s.", "Its runs, timed or not, include those on the perfect crystal, and the semilocal search for the defect's structures."]}}